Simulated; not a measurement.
{"reaction": "[MoO₄]²⁻ + H₄SiO₄ ⇌ [MoO₃(H₂SiO₄)]²⁻ + H₂O", "what": "Exchange of hydroxide, oxide or water for H₄SiO₄, to give Mo(VI) with 1 × silicate, at a net charge of −2", "ligand": {"name": "silicate", "as_a_neutral_molecule": "H₄SiO₄", "SMILES_without_its_movable_protons,_and_with_its_donors_numbered": "[O-:1][Si]([O-:2])([O-:3])[O-:4]"}, "about": "An equilibrium in water at 25 °C and infinite dilution, of the sort that decides what wet etches, cleans and polishes dissolve and keep in solution. A complex here has one central atom, and is given in its lowest form found, with whatever number of bound waters that has. Ions and ligands are crossed to fill series, so many of these species would really precipitate, polymerise or react further, or form too slowly to be seen, and none of that is considered.", "series": ["Exchange of hydroxide, oxide or water for H₄SiO₄, to give M(VI) with 1 × silicate, at a net charge of −2", "Exchange of hydroxide, oxide or water for L, with a charge of 0, to give Mo(VI) with 1 × L, at a net charge of −2", "Exchange of hydroxide, oxide or water for H₄SiO₄, to give Mo(VI) with n × silicate, at a net charge of −2", "Exchange of hydroxide, oxide or water for H₄SiO₄, to give Mo(VI) with 1 × silicate, at a net charge of q"], "method": {"solvent": "There are two models of the water, both inside a continuum. The fuller one gives each solute 12 explicit outer waters, beyond any that are bound to its centre. The other has no outer waters. The continuum has no hydrogen bonds, and hydrates small or highly charged ions too weakly, so without outer waters a reaction that neutralises charge is often too favourable by many powers of ten.", "structures": "The learned potential OrbMol-v2, with a cheap continuum and corrections from DFT, searched the number of bound waters, the donors, the protons' places, the shape and the conformation. The lowest forms were then relaxed in B3LYP-D4 by PySCF, in C-PCM water with SMD's radii, with def2-SVP on H to F, def2-TZVP on heavier atoms (less the main groups' f functions), and diffuse functions on N, chalcogens and halogens. They were ranked by their free energy in ωB97M-V, the main method, less 8 kJ/mol for each bound water, which is our estimate of its gain from outer waters. The lowest was given outer waters, as were any close second and any likely form with one or two more bound waters, which may last only among outer ones. The lowest of those was then taken, by that method and the potential's vibrations, or by DFT's own where those were in doubt. It's used in every method. The model with no outer waters uses the form from which that cluster was begun, which needn't be its own lowest. Except under its clusters, a species is described below as it is with no outer waters.", "outer_waters": "The learned potential searched about 250 arrangements of the outer waters on that form, and B3LYP-D4 relaxed the whole of the likeliest cluster in which the solute keeps its protons and ligands. Its vibrations are from one-sided differences of DFT's forces, less the potential's estimate of their anharmonic error. A solute X has the chemical potential of X(H₂O)₁₂, less that of (H₂O)₁₂ at a twelfth of the liquid's concentration. One minimum so stands for the liquid's many arrangements. Bound waters may come off as it relaxes, which leaves more than 12 outer ones, and those further ones are subtracted at water's own chemical potential. The solute's conformation isn't searched again among the waters, so it may keep an inner hydrogen bond that they would really open. A free ligand, or an ion with only water's ligands, usually has the mean of two or three independent searches. Any CCSD(T) value with outer waters is ωB97M-V's, plus what CCSD(T) changes in the reaction without them, in which each proton is for this counted as H₃O⁺ less H₂O. There is none if a species has another form among the waters.", "free_energies": "All methods share the terms for nuclear motion: a rigid rotor with B3LYP-D4's unscaled harmonic vibrations, from differences of its forces, with Grimme's free-rotor entropy for modes under about 100 cm⁻¹. Small imaginary wavenumbers, which waters' nearly free turns often give, count as real. The terms include the spin's multiplicity and the symmetry number, which for a complex and its clusters is that of its donors on the nearest ideal polyhedron, halved if it's chiral and its ligand isn't. A linear complex has the whole molecule's, if that is larger. Other forms, conformers and orbital degeneracy aren't counted. Solutes are at 1 mol/L, and water is the pure liquid.", "stand_ins": "So it searched again, with a closed-shell element standing in for the centre, for the forms and outer waters of [MoO₄]²⁻, and for the forms and outer waters of [MoO₃(H₂SiO₄)]²⁻. DFT relaxed both results with the real element, and the second was taken if it was clearly lower or a new form.", "energies": "Final energies are single points by PySCF, in the def2-TZVPD basis with density fitting, in SMD's continuum of water at 25 °C, with SMD18's radii for Br and I and at least 2 Å for each metal. Elements past Kr have def2's scalar-relativistic core potentials, and there is no other relativity, no spin–orbit coupling and no counterpoise correction. The second continuum is C-PCM, with 1.2 times the van der Waals radii (1.32 Å for H, and at least 2.4 Å for metals) and no surface tensions. The values in a vacuum are on the same structures. There most ions with two or more negative charges don't bind their last electrons, which only the basis holds in. CCSD(T) is a composite estimate of its basis limit in a vacuum, with ωB97M-V's solvation energy added: Hartree–Fock in quadruple zeta, MP2's correlation extrapolated from triple and quadruple zeta (both by PySCF), and Psi4's DLPNO-CCSD(T) less its local MP2 in triple zeta, with its normal cut-offs, but for a tight one on pairs and looser ones on triples. The bases are jun-cc-pV(n+d)Z for H, B to F and Al to Cl, cc-pwCVnZ for the d block, and aug-cc-pwCVnZ less its highest diffuse shell for the heavier p block, with core potentials from Cu on. The d block's outer cores and the heavier p block's d shells are correlated, and other cores are frozen. On 14 small reactions of ours, the local approximation was 0.014 eV (0.6% of their mean size) from canonical CCSD(T) on average, and at most 0.04 eV (3%), and bound every complex a little too weakly. The local approximation can err more for a metal's oxo ions than for other species. On seven such reactions it was within 0.04 eV of canonical CCSD(T) for four, and off by 1.0, 2.2 and 2.3 powers of ten for the rest, the last being for HMnO₄'s pKa with no outer waters, which it puts at −2.0 against the canonical −4.3 (about 50% off).", "water": "With outer waters, a water molecule's chemical potential is the step from (H₂O)₁₂ to (H₂O)₁₃, by the means of about 16 searches of each. Without them, it's that of one molecule in the continuum, at 55.34 mol/L.", "properties": "Charges, spins and Wiberg's bond orders are of ωB97M-V's orbitals in SMD, in intrinsic atomic orbitals that are built on the free atoms' Hartree–Fock orbitals. The frontier levels are that calculation's too, where the lowest empty one is often a diffuse state, and the dipole is about the centre of mass.", "tests": "Of 464 species that were searched again with twice the starts, 13 came out over 14 kJ/mol lower with outer waters, which is 2.5 powers of ten in a constant, and 13 as much higher. The largest fall was 25 kJ/mol. Of 925 searches of outer waters on ions that had several, 1 ended over 25 kJ/mol above their middle one, or the lower of two. Such a stray is left out, but wouldn't be noticed in a complex with a ligand, which nearly always has only one. In 189 reactions with no outer waters, ωB97M-V/def2-QZVPPD was 2.9 kJ/mol from the main method on average (4.2% of their free energies' mean size). In 189 reactions with no outer waters, ωB97M-V by Psi4 was 0.9 kJ/mol from the main method on average (1.3% of their free energies' mean size).", "runs": "The runs below include those on rival forms, whose warnings needn't apply to the forms that are used."}, "results": [{"model": "with 12 outer waters", "equation": "[MoO₄]²⁻ + H₄SiO₄ ⇌ [MoO₃(H₂SiO₄)]²⁻ + H₂O", "known_error": "We found too few measured constants of this sort to check it. As a rough guide, this is the check of our binding constants. Against 553 binding constants that were measured, or follow from measured constants, ωB97M-V's values with 12 outer waters were 2.5 powers of ten off on average (50% of their mean size), with a mean error of +1.8.", "scatter": "Independent searches of one solute's outer waters scatter by about 6 kJ/mol, which here is a standard deviation of about 1.3 in the value.", "log₁₀ K of exchange": {"ωB97M-V": -4.0, "PBE0-D3(BJ)": -5.0, "r²SCAN-D4": -5.7, "CCSD(T)": -3.6}, "agreement": "The 4 methods agree in sign, and span 2.1, or 52% of ωB97M-V's value. They share the structures and the model of the water, whose errors aren't in that spread."}, {"model": "with no outer waters", "equation": "[MoO₄]²⁻ + H₄SiO₄ ⇌ [MoO₃(H₂SiO₄)]²⁻ + H₂O", "known_error": "We found too few measured constants of this sort to check it. As a rough guide, this is the check of our binding constants. Against 553 binding constants that were measured, or follow from measured constants, ωB97M-V's values with no outer waters were 9.3 powers of ten off on average (185% of their mean size), with a mean error of +9.3.", "log₁₀ K of exchange": {"ωB97M-V": -3.0, "PBE0-D3(BJ)": -3.5, "r²SCAN-D4": -3.8, "LC-ωPBE-D3(BJ)": -2.8, "CCSD(T)": -2.6}, "agreement": "The 5 methods agree in sign, and span 1.2, or 40% of ωB97M-V's value. They share the structures and the model of the water, whose errors aren't in that spread.", "in_another_continuum": {"ωB97M-V in C-PCM": -2.0}}], "free_energy's_parts_kJ_per_mol": {"ωB97M-V energy in a vacuum": -115.1, "ωB97M-V SMD solvation": 124.3, "B3LYP-D4 nuclear motion, with spin and symmetry": 8.2, "total with no outer waters": 17.3, "ωB97M-V change to the model with outer waters": 5.5, "total with 12 outer waters": 22.8}, "second_search": {"about": "The species were searched again, with twice the starts and other random numbers, and their outer waters once more. The record's other values are the first search's.", "equation": "[MoO₄]²⁻ + H₄SiO₄ ⇌ [MoO₃(H₂SiO₄)]²⁻ + H₂O", "ωB97M-V's log₁₀ K of exchange": {"with 12 outer waters": -1.1, "with no outer waters": -3.5}, "ωB97M-V_free_energy_above_the_first_search's_form_with_no_outer_waters_kJ_per_mol": {"[MoO₄]²⁻": 0.0, "H₄SiO₄": -1.1, "[MoO₃(H₂SiO₄)]²⁻": 1.6}}, "species": [{"species": "[MoO₄]²⁻", "spin": "singlet", "coordination_number": 4, "shape": "tetrahedral", "bonds_to_the_centre": [{"donor": "O", "B3LYP-D4_lengths_Å": [1.773, 1.773, 1.773, 1.774], "ωB97M-V_bond_orders": [1.31, 1.31, 1.31, 1.31]}], "ωB97M-V_charges_e": {"Mo": 1.81, "O, on average": -0.95}, "ωB97M-V_levels_eV": {"highest filled": -9.638, "lowest empty": 1.028}, "ωB97M-V_dipole_D": 0.01, "ωB97M-V_SMD_solvation_energy_kJ_per_mol": -935.3, "CCSD_T1_diagnostic": 0.0265, "B3LYP-D4_zero_point_energy_kJ_per_mol": 28.4, "B3LYP-D4_symmetric_stretch_of_the_bonds_to_the_centre_cm⁻¹": 895, "symmetry_number": 12, "searched": {"relaxations by the learned potential": 528, "constitutions ranked by DFT": 19, "forms that DFT began to relax": 13}, "its_clusters_with_outer_waters": [{"hydrogen_bonds_given_to_the_outer_waters": 0, "hydrogen_bonds_taken_from_them": 9, "ωB97M-V_charge_on_them_e": -0.6, "B3LYP-D4_bonds_to_the_centre_Å": {"O": [1.754, 1.773, 1.779, 1.782]}, "ωB97M-V_chemical_potential_less_that_with_no_outer_waters_kJ_per_mol": -24.2}, {"hydrogen_bonds_given_to_the_outer_waters": 0, "hydrogen_bonds_taken_from_them": 8, "ωB97M-V_charge_on_them_e": -0.53, "B3LYP-D4_bonds_to_the_centre_Å": {"O": [1.768, 1.772, 1.774, 1.775]}, "ωB97M-V_chemical_potential_less_that_with_no_outer_waters_kJ_per_mol": -25.8}, {"hydrogen_bonds_given_to_the_outer_waters": 0, "hydrogen_bonds_taken_from_them": 9, "ωB97M-V_charge_on_them_e": -0.59, "B3LYP-D4_bonds_to_the_centre_Å": {"O": [1.753, 1.766, 1.784, 1.785]}, "ωB97M-V_chemical_potential_less_that_with_no_outer_waters_kJ_per_mol": -27.0}]}, {"species": "H₄SiO₄", "spin": "singlet", "the_ligands'_movable_protons_are_on": {"O": 4}, "most_positive_proton": {"on": "O", "ωB97M-V_charge_e": 0.428, "B3LYP-D4_bond_length_Å": 0.969}, "ωB97M-V_most_negative_donor's_charge_e": -0.92, "ωB97M-V_levels_eV": {"highest filled": -11.719, "lowest empty": 0.585}, "ωB97M-V_dipole_D": 0.04, "ωB97M-V_SMD_solvation_energy_kJ_per_mol": -61.8, "CCSD_T1_diagnostic": 0.011, "B3LYP-D4_zero_point_energy_kJ_per_mol": 146.7, "symmetry_number": 2, "searched": {"relaxations by the learned potential": 176, "constitutions ranked by DFT": 1, "forms that DFT began to relax": 5}, "its_clusters_with_outer_waters": [{"hydrogen_bonds_given_to_the_outer_waters": 4, "hydrogen_bonds_taken_from_them": 5, "ωB97M-V_charge_on_them_e": 0.13, "ωB97M-V_chemical_potential_less_that_with_no_outer_waters_kJ_per_mol": 3.9}, {"hydrogen_bonds_given_to_the_outer_waters": 4, "hydrogen_bonds_taken_from_them": 5, "ωB97M-V_charge_on_them_e": 0.13, "ωB97M-V_chemical_potential_less_that_with_no_outer_waters_kJ_per_mol": 3.7}, {"hydrogen_bonds_given_to_the_outer_waters": 4, "hydrogen_bonds_taken_from_them": 5, "ωB97M-V_charge_on_them_e": 0.12, "ωB97M-V_chemical_potential_less_that_with_no_outer_waters_kJ_per_mol": 6.5}]}, {"species": "[MoO₃(H₂SiO₄)]²⁻", "spin": "singlet", "coordination_number": 4, "shape": "tetrahedral", "bonds_to_the_centre": [{"donor": "O of H₂SiO₄", "B3LYP-D4_lengths_Å": [1.882], "ωB97M-V_bond_orders": [0.74]}, {"donor": "O", "B3LYP-D4_lengths_Å": [1.74, 1.741, 1.741], "ωB97M-V_bond_orders": [1.47, 1.47, 1.47]}], "ωB97M-V_charges_e": {"Mo": 1.87, "H₂SiO₄": -1.42, "O, on average": -0.82}, "the_ligands'_movable_protons_are_on": {"O": 2}, "most_positive_proton": {"on": "O", "ωB97M-V_charge_e": 0.409, "B3LYP-D4_bond_length_Å": 0.968}, "ωB97M-V_levels_eV": {"highest filled": -9.618, "lowest empty": 0.773}, "ωB97M-V_dipole_D": 3.72, "ωB97M-V_SMD_solvation_energy_kJ_per_mol": -842.0, "CCSD_T1_diagnostic": 0.0224, "B3LYP-D4_zero_point_energy_kJ_per_mol": 115.5, "symmetry_number": 3, "searched": {"relaxations by the learned potential": 1320, "constitutions ranked by DFT": 115, "forms that DFT began to relax": 33}, "other_forms": [{"form": "[MoO₃(H₃SiO₄)(OH)]²⁻", "spin": "singlet", "shape": "trigonal bipyramidal", "donors": {"O of H₃SiO₄": 1, "O": 3, "OH": 1}, "the_ligands'_movable_protons_are_on": {"O": 3}, "free_energy_above_it_with_no_outer_waters_kJ_per_mol": {"ωB97M-V": 12.1, "PBE0-D3(BJ)": 12.9, "r²SCAN-D4": 3.4, "LC-ωPBE-D3(BJ)": 14.8}}], "B3LYP-D4_harmonic_wavenumbers_cm⁻¹": "75i 6i 16 44 175 187 195 216 291 309 311 318 338 388 401 518 745 780 855 856 857 881 888 966 1056 3818 3824", "B3LYP-D4_atoms_Å": "Mo 0.000 0.000 0.000; O 3.687 1.279 1.431; Si 2.769 -0.013 1.977; O 1.725 -0.253 0.709; O 1.735 0.585 3.152; O 3.619 -1.253 2.422; O -1.152 -0.969 0.875; O 0.000 -0.476 -1.675; O -0.460 1.673 0.125; H 2.078 0.562 4.056; H 4.598 1.297 1.757", "forms_compared_with_outer_waters": {"about": "Each is from its own search, and as DFT left it. Their free energies are by ωB97M-V and the learned potential's vibrations, and are unsure by about 10 kJ/mol. ", "forms": [{"form": "[MoO₃(H₂SiO₄)]²⁻", "spin": "singlet", "shape": "tetrahedral", "donors": {"O of H₂SiO₄": 1, "O": 3}, "the_ligands'_movable_protons_are_on": {"O": 2}, "free_energy_kJ_per_mol": 0}, {"form": "[MoO₃(H₃SiO₄)(OH)]²⁻", "spin": "singlet", "shape": "trigonal bipyramidal", "donors": {"O of H₃SiO₄": 1, "O": 3, "OH": 1}, "the_ligands'_movable_protons_are_on": {"O": 3}, "free_energy_kJ_per_mol": 22}]}, "its_clusters_with_outer_waters": [{"hydrogen_bonds_given_to_the_outer_waters": 2, "hydrogen_bonds_taken_from_them": 7, "ωB97M-V_charge_on_them_e": -0.41, "B3LYP-D4_bonds_to_the_centre_Å": {"O of H₂SiO₄": [1.877], "O": [1.73, 1.741, 1.753]}, "ωB97M-V_chemical_potential_less_that_with_no_outer_waters_kJ_per_mol": -24.5}], "the_first_cluster's_B3LYP-D4_atoms_Å": "Mo 0.000 0.000 0.000; O 3.344 2.074 1.263; Si 2.853 0.574 1.792; O 1.746 0.027 0.688; O 2.053 0.870 3.194; O 4.086 -0.429 1.897; O -0.688 -1.600 0.198; O 0.026 0.411 -1.680; O -0.984 1.156 0.852; H 1.742 0.055 3.674; H 4.291 2.107 1.023; O 1.429 -1.476 4.380; H 2.352 -1.818 4.316; H 0.937 -2.002 3.700; O 4.066 -2.216 3.866; H 4.111 -1.545 3.123; H 4.031 -3.075 3.419; O 2.300 -4.214 1.079; H 3.045 -3.610 0.819; H 2.711 -5.041 1.370; O 4.151 -2.438 0.256; H 5.071 -2.736 0.203; H 4.150 -1.649 0.894; O -1.899 3.537 -2.601; H -1.426 3.630 -1.736; H -2.328 4.393 -2.739; O 3.240 -1.247 -2.039; H 3.448 -1.819 -2.793; H 3.566 -1.740 -1.247; O 5.948 0.999 0.643; H 6.828 1.028 1.046; H 5.407 0.352 1.177; O 2.080 3.305 -0.857; H 2.586 4.114 -1.021; H 2.534 2.871 -0.096; O 0.487 -3.835 -1.055; H 0.038 -3.044 -0.692; H 1.129 -4.074 -0.353; O -0.570 3.718 -0.200; H -0.789 2.864 0.233; H 0.386 3.623 -0.427; O 0.209 -3.009 2.456; H 0.971 -3.465 2.033; H -0.181 -2.481 1.726; O 4.910 1.014 -1.986; H 4.320 0.228 -2.010; H 5.328 0.987 -1.100"}], "run_times": ["a search by a learned potential (OrbMol-v2, with a cheap continuum), with single points by B3LYP-D4 in C-PCM water in PySCF, 3 runs (3 to 14 atoms): 18 to 60 s each on 8 vCPUs (AMD EPYC).", "relaxation of the likeliest forms by B3LYP-D4 in C-PCM water, in PySCF, 8 runs (3 to 9 atoms): 17 to 154 s each on 4 vCPUs (AMD EPYC).", "a search by a learned potential (OrbMol-v2, with a cheap continuum), with single points and forces by B3LYP-D4 in C-PCM water in PySCF (14 atoms): 142 s on 8 vCPUs (AMD EPYC).", "relaxation of the likeliest forms by B3LYP-D4 in C-PCM water, in PySCF, 15 runs (11 to 20 atoms): 102 to 1,084 s each on 8 vCPUs (AMD EPYC, Intel Xeon).", "a search by a learned potential (OrbMol-v2, with a cheap continuum and a closed-shell stand-in for the centre), with single points by B3LYP-D4 in C-PCM water in PySCF (11 atoms): 65 s on 8 vCPUs (AMD EPYC).", "a search by a learned potential (OrbMol-v2, with a cheap continuum and a closed-shell stand-in for the centre), with single points and forces by B3LYP-D4 in C-PCM water in PySCF (14 atoms): 167 s on 8 vCPUs (AMD EPYC).", "vibrations by B3LYP-D4 in C-PCM water, in PySCF, 5 runs (3 to 9 atoms): 5 to 172 s each on 4 vCPUs (AMD EPYC).", "def2-TZVPD single points in PySCF, in four functionals in SMD water, and in ωB97M-V also in C-PCM and a vacuum, 23 runs (3 to 14 atoms): 11 to 777 s each on 4 vCPUs (AMD EPYC, Intel Xeon).", "a search for forms with more bound waters by a learned potential (OrbMol-v2, with a cheap continuum), with single points by B3LYP-D4 in C-PCM water in PySCF, 4 runs (11 to 20 atoms): 34 to 91 s each on 8 vCPUs (AMD EPYC, Intel Xeon).", "a search of outer waters by a learned potential (OrbMol-v2, with a cheap continuum), 12 runs (41 to 50 atoms): 338 to 880 s each on 32 vCPUs (AMD EPYC, Intel Xeon).", "relaxation with outer waters by B3LYP-D4 in C-PCM water, in PySCF, 20 runs (41 to 50 atoms): 342 to 1,916 s each on 16 vCPUs (AMD EPYC, Intel Xeon).", "a search of outer waters by a learned potential (OrbMol-v2, with a cheap continuum), with a closed-shell stand-in for the centre, 8 runs (41 to 50 atoms): 423 to 1,123 s each on 32 vCPUs (AMD EPYC, Intel Xeon).", "vibrations with outer waters by B3LYP-D4 in C-PCM water, in PySCF, 12 runs (41 to 47 atoms): 1,294 to 2,167 s each on 32 vCPUs (AMD EPYC, Intel Xeon).", "def2-TZVPD single points in PySCF, in three functionals in SMD water, 10 runs (41 to 47 atoms): 561 to 1,135 s each on 16 vCPUs (AMD EPYC, Intel Xeon).", "a search by a learned potential (OrbMol-v2, with a cheap continuum), with single points by B3LYP-D4 in C-PCM water in PySCF, 4 runs (9 to 20 atoms): 56 to 290 s each on 16 vCPUs (AMD EPYC, Intel Xeon).", "a search by a learned potential (OrbMol-v2, with a cheap continuum), with single points and forces by B3LYP-D4 in C-PCM water in PySCF, 5 runs (14 to 20 atoms): 121 to 603 s each on 16 vCPUs (AMD EPYC, Intel Xeon).", "a search by a learned potential (OrbMol-v2, with a cheap continuum and a closed-shell stand-in for the centre), with single points by B3LYP-D4 in C-PCM water in PySCF, 3 runs (14 to 20 atoms): 54 to 213 s each on 16 vCPUs (AMD EPYC, Intel Xeon).", "a search by a learned potential (OrbMol-v2, with a cheap continuum and a closed-shell stand-in for the centre), with single points and forces by B3LYP-D4 in C-PCM water in PySCF, 5 runs (14 to 20 atoms): 186 to 682 s each on 16 vCPUs (AMD EPYC, Intel Xeon).", "vibrations by B3LYP-D4 in C-PCM water, in PySCF, 4 runs (11 to 14 atoms): 133 to 314 s each on 16 vCPUs (AMD EPYC, Intel Xeon).", "def2-TZVPD single points in PySCF, in three functionals in SMD water, 2 runs (50 atoms): 745 to 791 s each on 32 vCPUs (AMD EPYC)."]}